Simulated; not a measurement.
{"formula": "HoPdAs", "space_group": "Pnma", "property": "surface energy and work function", "of": {"face": "(1 0 0)", "termination": "Ho, with Pd at 0.77 Å beneath it as cut"}, "method": {"name": "r²SCAN on a slab", "program": "our DFT code", "known_error": "In our r²SCAN tests, work functions were 0.2 eV too low on average and up to 0.7 (37 faces of 16 crystals), and five elements' mean surface energies within 21% of measurement; compounds' are untested."}, "notes": ["The surface stress is rough: in our test on one face of a metal, it went from 0.8 to 1.9 N/m with the mesh and the thickness.", "The cut breaks 18.6 Ho–Pd (3.06 to 3.41 Å), 12.4 Ho–As (2.89 Å), 12.4 Ho–Ho (3.63 to 3.69 Å), 6.2 Pd–As (2.82 Å) and 6.2 Pd–Pd (3.02 Å) bonds per nm², for the two new faces together.", "The slab is bare and stoichiometric. A learned potential (PET-OMat) chose its cut and starting positions, from which r²SCAN relaxed it. A reconstruction may have been missed, and no other thickness was tried.", "The remaining notes are on the crystal's structure and ground state.", "Ho is calculated as trivalent, with its 4f electrons held in the core, so their moment and levels are left out. Its PAW file is pslibrary's, regenerated with an added f projector that was set by agreement with VASP."], "caution": "The crystal's structure or ground state is in some doubt; see the notes after the results.", "structure": {"cell": {"a": 7.023, "b": 4.091, "c": 7.889}, "sites": [["Ho", "4c", 0.0325, 0.25, 0.1928], ["Pd", "4c", 0.1417, 0.25, 0.5632], ["As", "4c", 0.2456, 0.25, 0.8799]], "relaxed_in": "r²SCAN", "starting_structure": "a calculated one from the Materials Project", "slab": {"atoms": 24, "thickness_A": 14.0, "surface_cell": {"a": 4.09, "b": 7.89, "gamma": 90.0}}}, "values": {"surface_energy_J_per_m2": 1.51, "work_function_eV": 2.65, "tensile_surface_stress_averaged_over_directions_N_per_m": -0.5, "outer_atoms_move_out_from_slab_middle_A": {"Ho": -0.23}}, "ground_state": {"method": "r²SCAN", "program": "our DFT code", "energy_above_hull_meV_per_atom": 0, "magnetic_order_without_4f_moments": "none"}, "notes_on_the_results": {"notes": ["The remaining notes are on the crystal's structure and ground state.", "Learned potentials relaxed some other structures of this formula and put them higher, and DFT didn't calculate them, so one may still be lower.", "The ground state's bands, in r²SCAN, touch or overlap only slightly, and that functional can close a real gap."]}, "run_times": {"this_property": ["The learned potential PET-OMat, first guess at the structure, which DFT may not use (12 atoms): 14 s on 4 vCPUs (Intel Xeon).", "The learned potential PET-OMat, screening and relaxations of candidate slabs, 3 runs (at most 112 atoms): from 47 s (1 face) to 2.7 min (13 faces) on 16 vCPUs (AMD EPYC), summing to 4.4 min.", "Our DFT code, r²SCAN relaxation in a fixed cell (48 atoms, 20 k-points, cell with vacuum, 6 steps): 3.0 min on 16 vCPUs (AMD EPYC).", "Our DFT code, r²SCAN single point (48 atoms, 42 k-points, cell with vacuum): 5 s on one H100 GPU.", "Our DFT code, r²SCAN single point (12 atoms, 1,050 k-points): 96 s on 4 vCPUs (Intel Xeon 6975P-C).", "Our DFT code, r²SCAN single point with band energies (48 atoms, 42 k-points, bands at 14 k-points, cell with vacuum): 2.2 min on 16 vCPUs (Intel Xeon).", "Our DFT code, r²SCAN relaxation in a fixed cell, 2 runs (24 atoms, cell with vacuum): 77 s (54 k-points, 4 steps) and 77 s (45 k-points, 5 steps) on 16 vCPUs (Intel Xeon).", "Our DFT code, r²SCAN single point, 4 runs: from 17 s (12 atoms, 1,008 k-points) to 97 s (24 atoms, 98 k-points, cell with vacuum) on 16 vCPUs, summing to 2.9 min.", "Together these used 4.1 vCPU-hours and 5 s of an H100.", "These runs were for 3 cuts of its faces together."]}}